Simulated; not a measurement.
{"step": "Al(acac)(CH3)* → Al(CH3)* + acac*", "abbreviations": {"acac": "acetylacetonate, C5H7O2"}, "face": "Ru(10-15)", "about": "Part of a network of reactions for the thermal atomic layer deposition of Ru on itself. The slab was cut from the crystal at rev-vdW-DF2's lattice (a = 2.711, c = 4.276 Å), and is 7.2 Å thick, with its lowest 50% of atoms held. It has narrow (0001) terraces, between steps of both close-packed sorts. In rev-vdW-DF2's tests of this slab with Cl, CO and an adatom, a finer k-mesh than the energies' moved an energy of adsorption by up to 0.01 eV (0.6%), a wider cell (where the site was the same) by 0.01 eV (0.6%), and more held layers by 0.13 eV (7.0%), where the percentages are of those energies' mean size.", "method": "Plane-wave PAW DFT in our DFT code. rev-vdW-DF2 made the structures and vibrations, from starts that learned potentials proposed, and r²SCAN+rVV10, optB88-vdW and RPBE are single points on those structures. optB88-vdW is close kin to rev-vdW-DF2, so their agreement shows little, and RPBE has no dispersion, so it binds large fragments too weakly. A star marks what is adsorbed. Each fragment is alone in its cell on a clean face, where a film that grows is crowded and rough. Energies are electronic, with no zero-point energy unless they say so. The slab is Ru80, with its lowest 40 atoms held, in a cell of 1.35 nm² by 25 Å, with a dipole correction. Its k-mesh is 2×2 shifted for structures and 3×3 for energies, which are extrapolated from a Gaussian smearing of 0.2 eV. Each energy had a search for lower electronic states. rev-vdW-DF2's also tested for a magnet, and the other methods have spin only where it found one. Wavenumbers are with the slab held still, so by the reduced mass the stretch of a bond to one of its atoms is too low, by up to about half where that atom is much the lighter. Reactants and products are each at their lowest found, and apart, from runs that aren't among those timed here. Atoms count as bonded within 1.22 times the sum of their covalent radii plus 0.1 Å, and hollows of different stacking aren't told apart.", "search": "The learned potential PET-MAD began 32 scans, and refined the lowest, which it also tried at 24 other places. Another learned potential climbed from 32 copies of the lowest tops. DFT tried 2 of the lowest paths, and a lower one may exist. Moves between sites and conformers are taken to be faster than the step. One calculator jumped between all these structures, which is the likely cause of any warning on its trajectory's energy.", "known_errors": ["Against 15 barriers of small molecules on Ru, Rh, Ir and NiAl, derived from measurements (three are those of functionals that match molecular beams, one of them RPBE), the mean absolute error was 0.41 eV (46% of the mean size) in rev-vdW-DF2, 0.50 (55%) in r²SCAN+rVV10, 0.35 (39%) in optB88-vdW and 0.16 (18%) in RPBE. On average rev-vdW-DF2 put the 7 from the gas 0.56 eV (77%) too low, the 5 splittings on the surface 0.29 eV (31%) too low and the 3 recombinations 0.28 eV (22%) too high. In rev-vdW-DF2, 29 differences between them of over 0.2 eV (0.87 on average) were 58% off, and 86% had the right sign. So rev-vdW-DF2 missed our pass mark (0.2 eV and 25%, with differences under 50% off and 85% right in sign). RPBE met it. Trends between faces are barely tested. No measured case had a halogen, a precursor or a large ligand, or was on Mo or a silicide.", "In all 26 whole reactions that were checked against tabulated enthalpies (of metal halides, carbonyls and RuO₄), all four methods put the way from the gaseous precursor to the film too far uphill, by a mean 1.6 to 1.9 eV a molecule (47% to 57% of the mean size). Their spread doesn't show this error, and how it's shared among the steps is unknown.", "A random 162 steps were searched again on PET-MAD alone, about three times as hard and from another seed. In rev-vdW-DF2 its top was over 0.1 eV lower (about 14% of a typical barrier) in 24, and that much higher in 11. Only 10 of the lower ones were converged saddles that lead to the products, and those were at most 0.5 eV lower.", "As a test of the program alone, VASP made r²SCAN+rVV10 single points on the same structures for 1099 steps of smaller fragments without spin. Its barriers differed from our DFT code's by a mean 0.004 eV (0.6% of their mean size), and by at most 0.03."], "outcome": "The top is a saddle that was converged on DFT's forces, with a negative curvature along its mode. DFT relaxations from its two sides gave the structures before and after it. Those could stop at 0.05 eV/Å, so either may be a shelf and no true minimum. The saddle's mode hardly changes the reacting Al–O distance, so it's mainly another motion, such as a turn, a slide or an approach to the slab.", "top_above_the_reactants_eV": {"rev-vdW-DF2": 1.0, "r²SCAN+rVV10": 1.12, "optB88-vdW": 0.97, "RPBE": 0.74, "range": "0.38 eV, 40% of their mean size (0.15 eV without RPBE)"}, "reaction_energy_eV": {"rev-vdW-DF2": 0.11, "r²SCAN+rVV10": 0.2, "optB88-vdW": 0.08, "RPBE": -0.47, "range": "0.67 eV, 312% of their mean size (0.12 eV without RPBE)", "signs": "differ, but only by RPBE's"}, "rates": {"about": "By transition-state theory, at kT/h over the highest in free energy of the top and the two sides, with no tunnelling, diffusion or count of equivalent paths. Where two fragments meet, a constant is per site, and is to be multiplied by both coverages. The adsorbate's atoms vibrate harmonically on a rigid slab, with imaginary modes and those under 50 cm⁻¹ raised to that, which understates the entropy of what is loosely bound.", "°C": [200, 300, 400], "forward": {"rev-vdW-DF2_zero_point_change_to_the_top_eV": -0.01, "rev-vdW-DF2_prefactor_over_the_top_at_300_°C_per_s": "2.3e+14", "log10_rate_constant_per_s": {"rev-vdW-DF2": [3.8, 5.7, 7.1], "r²SCAN+rVV10": [2.5, 4.7, 6.2], "optB88-vdW": [4.1, 6.0, 7.3], "RPBE": [6.6, 8.0, 9.0], "range": [4.1, 3.3, 2.8], "range_without_RPBE": [1.6, 1.3, 1.1]}}, "backward": {"rev-vdW-DF2_zero_point_change_to_the_top_eV": -0.03, "rev-vdW-DF2_prefactor_over_the_top_at_300_°C_per_s": "1.6e+12", "log10_rate_constant_per_s": {"rev-vdW-DF2": [3.0, 4.6, 5.7], "r²SCAN+rVV10": [2.7, 4.4, 5.5], "optB88-vdW": [3.0, 4.6, 5.7], "RPBE": [-0.5, 1.8, 3.3], "range": [3.5, 2.8, 2.4], "range_without_RPBE": [0.3, 0.2, 0.2]}}}, "in_rev-vdW-DF2": {"apart": {"Al(acac)(CH3)*": "Al to 4 Ru; C to 1 Ru (×4); O to 1 Ru (×2)", "Al(CH3)*": "Al to 5 Ru", "acac*": "O to 1 Ru (×2); C to 1 Ru (×2)"}, "along_the_path": {"before": {"eV_against_the_top_on_the_structures_mesh": -0.83, "parting_Al1–O11_Å": 1.82, "bonded": "Al to 3 Ru; C to 1 Ru (×3); O to 1 Ru"}, "top": {"eV_against_the_top_on_the_structures_mesh": 0.0, "parting_Al1–O11_Å": 1.97, "bonded": "Al to 5 Ru; C to 1 Ru (×2); O to 1 Ru (×2)"}, "after": {"eV_against_the_top_on_the_structures_mesh": -0.22, "parting_Al1–O11_Å": 3.38, "bonded": "Al to 5 Ru; O to 1 Ru (×2); C to 1 Ru"}}, "at_the_top": {"bonds_to_the_slab_Å": {"Al1–Ru(s)": [2.65, 2.67, 2.8, 2.82, 3.02], "C10–Ru(s)": [2.12], "O11–Ru(s)": [2.14], "C14–Ru(s)": [2.44], "O19–Ru(s)": [2.08]}, "own_bonds_Å": {"Al1–C2": 1.97, "C6–C10": 1.51, "Al1–O11": 1.97, "C10–O11": 1.36, "C10–C12": 1.46, "C12–C14": 1.43, "C14–C15": 1.5, "C14–O19": 1.32}, "bader_charge_e": 0.18, "bader_charges_e": {"Al1": 1.94, "C2": -0.69, "C6": 0.03, "C10": 0.48, "O11": -1.18, "C12": -0.12, "C14": 0.63, "C15": 0.0, "O19": -1.07}, "work_function_eV": {"clean": 4.87, "with_it": 4.49}, "d_band_centre_of_the_bonded_atoms_when_clean_eV": -1.45, "largest_move_of_a_slab_atom_Å": 0.1, "wavenumbers_cm-1": "71i 44 71 76 81 103 124 133 155 179 195 211 218 240 248 314 322 367 377 437 502 565 605 612 623 661 746 833 867 950 980 986 997 1118 1142 1200 1243 1297 1340 1350 1382 1390 1391 1393 1405 1423 1427 2872 2883 2921 2936 2943 3002 3004 3015 3016 3053", "structure_Å": "Al1 0.00 0.00 0.96; C2 -1.08 -0.54 2.51; H3 -0.39 -0.93 3.27; H4 -1.81 -1.33 2.26; H5 -1.62 0.32 2.93; C6 2.74 2.97 2.59; H7 1.95 3.71 2.34; H8 3.72 3.38 2.32; H9 2.70 2.81 3.68; C10 2.47 1.67 1.87; O11 1.17 1.28 1.89; C12 3.58 0.72 1.70; H13 4.57 1.15 1.86; C14 3.47 -0.70 1.82; C15 4.68 -1.50 2.20; H16 5.62 -0.99 1.96; H17 4.68 -2.49 1.71; H18 4.64 -1.68 3.29; O19 2.30 -1.29 1.92; Ru(s) -0.13 -1.37 -1.48; Ru(s) -0.45 1.35 -1.48; Ru(s) -2.49 -0.24 -0.74; Ru(s) 2.11 -1.18 -0.15; Ru(s) 1.79 1.65 -0.13"}}, "run_times": ["a search for a fragment's poses with the learned potential PET-MAD (99 atoms): 1,023 s on 16 vCPUs (AMD EPYC).", "a search for a step's saddles with the learned potential PET-MAD (99 atoms): 2,422 s on 16 vCPUs (AMD EPYC).", "rev-vdW-DF2 search for a saddle and its ends in our DFT code, with the learned potential PET-MAD choosing the steps, 2 runs (99 atoms): 581 to 3,475 s each on 16 vCPUs (AMD EPYC).", "rev-vdW-DF2 relaxation of a slab in our DFT code (80 atoms): 45 s on 16 vCPUs (AMD EPYC).", "rev-vdW-DF2 single point on a slab in our DFT code, with a search for lower electronic states, 3 runs (80 to 99 atoms): 31 to 458 s each on 16 vCPUs (AMD EPYC).", "r²SCAN+rVV10 single point on a slab in our DFT code, with a search for lower electronic states, 2 runs (80 to 99 atoms): 170 to 956 s each on 16 vCPUs (AMD EPYC, Intel Xeon).", "optB88-vdW single point on a slab in our DFT code, with a search for lower electronic states, 2 runs (80 to 99 atoms): 45 to 72 s each on 16 vCPUs (AMD EPYC).", "RPBE single point on a slab in our DFT code, with a search for lower electronic states, 2 runs (80 to 99 atoms): 39 to 63 s each on 16 vCPUs (AMD EPYC).", "searches for saddles and their ends with a learned potential, and not DFT (99 atoms): 39 s on one shared H100.", "rev-vdW-DF2 force constants of an adsorbate by finite differences in our DFT code, 4 runs (99 atoms): 788 to 3,045 s each on 16 vCPUs (AMD EPYC, Intel Xeon)."]}